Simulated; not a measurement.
{"material": "amorphous SiO₂/largely crystalline HfO₂ with an oxide layer of 75% W and 25% Rb", "family": "dipole layers between amorphous silica and largely crystalline hafnia", "design": {"dopant": "W", "codopant": "Rb", "share": 25}, "added_cations_1e14_per_cm2": {"Rb": 1.81, "W": 5.44}, "method": "Learned potentials made this structure. NEP89 quenched the two films, and PET-MAD relaxed them, and then, with every mass set to 25 u, melted the middle of the stack at 5000 K, held it at 3200 K for 4.5 ps, cooled it to 1400 K in 9 ps and then to 100 K, and relaxed it. r²SCAN at 500 eV (PAW, Γ point, dipole correction) then relaxed it for up to 12 steps, towards 0.12 eV/Å. Atoms tagged 0 stayed where the potentials put them, and those tagged 2 moved as one body. The undoped stacks' and crystalline oxides' values were calculated beforehand in the DFT code, with the same PAW files. A threshold shift is the vacuum step of a blank, which is the same stack with a layer of HfO₂, less this stack's.", "check_against_measurements": "This method missed its check: for six elements, differences between mean shifts were 0.32 V off, where 0.25 was allowed and predicting no change gives 0.44. That supports a large change's direction, and not its size. The other quantities are unchecked. No measured shift was compared for Rb. No measured shift was compared for W.", "limits": "There is no silicon channel, gate metal or fixed charge, and the layer was put at the interface by hand. The potentials have no explicit long-range electrostatics. PET-MAD's energies favour large dipoles more than r²SCAN's do, so it probably exaggerates differences between layers. The slab's free faces can set its gap. The melt's height is fixed by an assumed volume for each oxide, which the added thickness mostly repeats.", "note": "This is one small glass. Its step scatters from glass to glass by 0.6 to 1.2 V, depending on the layer, so only the mean of many is a prediction. A state's shares are as the DFT code divides it among the atoms, and another division would give other shares.", "zero_of_the_shifts": "The blank only adds HfO₂ to HfO₂, which should shift nothing, yet its vacuum step lies 0.26 ± 0.05 V from that of the stack with no layer, for an unknown cause. So the zero of these shifts is unsure by about that much, and those from the blank were mostly more negative than the measured ones.", "threshold_shift_of_all_cells_V": {"mean": -0.943, "standard_error": 0.091, "cells": 125, "mean_from_the_stack_with_no_layer": -0.665}, "r2SCAN": {"vacuum_step_hafnia_less_silica_eV": -0.688, "slab_gap_eV": 3.179, "highest_filled_state_shares": {"O": 0.95, "Si": 0.0, "Hf": 0.05, "W": 0.0, "Rb": 0.0}, "lowest_empty_state_shares": {"O": 0.37, "Si": 0.0, "Hf": 0.08, "W": 0.55, "Rb": 0.0}, "threshold_shift_V": -0.931, "largest_force_left_eV_per_angstrom": 0.101, "dopants": {"Rb": {"effective_coordination_number": 7.1, "oxygen_bond_angstrom": 3.003, "share_of_its_oxygens_on_Si": 0.14, "share_of_its_oxygens_on_Hf": 0.36}, "W": {"effective_coordination_number": 4.34, "oxygen_bond_angstrom": 1.832, "share_of_its_oxygens_on_Si": 0.07, "share_of_its_oxygens_on_Hf": 0.68}}, "Si_O_Si_bridges": 47, "oxygens_on_one_Si": 2, "O_O_bonds": 0}, "structure_from_the_learned_potentials": {"cell_angstrom": [10.5, 10.5, 31.0], "elements": "O O O O O O Si Si O Si Si O Si Si O O O Si O O O O O Si O Si O O O O O O Si O O Si Si Si O Si O O O O Si O O O Si O O Si Si Si O Si O O O Si O Si O O O Si O O O Si O O O Hf O Hf O O Hf O O O O O Hf Hf O O O O O O Hf O Hf O O O O Hf O O O O O O Hf Hf Hf Hf O O Hf O O O Hf Hf O O O Hf O O O Hf Hf Hf O Hf O O O Hf Hf O O Hf O O O O O Hf W O O O O O W O O W O O O O W O O O O Rb O W O O Rb O W", "tags": "010010110101110000001111100001100101110110010101000011100010001111111111211221122212122212112112111122211112121122222122212122222121121112112111111111111111111111111111111", "positions_angstrom": [[6.141, 8.973, 7.605], [10.233, 3.695, 12.128], [9.391, 1.949, 9.365], [10.166, 5.298, 6.559], [0.833, 7.736, 10.211], [6.963, 2.756, 8.717], [8.336, 3.19, 9.45], [0.5, 9.301, 14.01], [1.742, 6.793, 5.787], [4.499, 8.772, 10.744], [8.683, 5.002, 7.165], [8.912, 0.439, 11.4], [8.653, 3.562, 12.387], [3.413, 9.78, 13.233], [5.403, 3.307, 6.76], [3.148, 7.397, 7.964], [1.824, 9.548, 8.288], [3.17, 6.574, 6.559], [3.683, 3.306, 8.737], [4.172, 9.455, 9.354], [5.916, 9.298, 11.34], [8.444, 2.219, 13.305], [9.159, 6.772, 11.45], [3.422, 3.543, 10.317], [4.536, 7.192, 10.493], [0.199, 6.823, 6.309], [8.494, 9.266, 6.881], [4.538, 7.1, 5.831], [6.724, 8.22, 5.31], [3.747, 2.319, 11.329], [2.154, 3.507, 13.053], [7.877, 6.436, 6.944], [0.592, 8.653, 8.875], [1.86, 3.965, 10.51], [10.077, 9.801, 9.358], [9.039, 0.419, 9.813], [0.227, 7.185, 11.617], [6.384, 9.086, 12.894], [7.638, 0.006, 9.119], [7.73, 6.352, 12.1], [4.946, 9.358, 13.686], [3.407, 5.007, 6.811], [8.854, 4.558, 8.738], [1.101, 5.902, 12.131], [5.357, 8.448, 6.248], [8.033, 4.967, 12.983], [4.016, 9.436, 6.59], [3.276, 9.136, 11.757], [8.147, 7.855, 6.099], [7.968, 3.675, 6.48], [6.979, 1.038, 6.772], [7.304, 10.127, 7.593], [3.387, 2.417, 12.924], [5.3, 5.815, 10.209], [7.507, 10.154, 13.382], [4.506, 4.257, 7.726], [0.11, 7.644, 7.711], [5.345, 5.358, 8.64], [7.055, 7.582, 12.939], [3.329, 9.028, 8.038], [9.567, 7.525, 5.331], [6.842, 2.643, 7.108], [7.91, 3.372, 10.981], [10.198, 0.196, 13.648], [2.508, 7.3, 16.162], [8.764, 0.619, 12.989], [4.395, 4.692, 10.922], [2.162, 9.291, 14.177], [6.767, 5.947, 10.858], [1.213, 4.292, 11.964], [0.248, 8.312, 12.762], [3.132, 0.863, 13.275], [10.341, 3.553, 25.688], [5.128, 1.171, 21.612], [7.902, 3.074, 18.383], [10.339, 10.243, 24.163], [5.09, 9.125, 23.876], [6.91, 5.227, 21.986], [1.581, 6.714, 21.574], [5.089, 6.403, 23.677], [5.09, 3.873, 23.867], [6.837, 3.554, 25.686], [3.267, 5.216, 22.063], [8.589, 9.128, 23.87], [5.07, 6.276, 21.595], [6.839, 4.992, 24.157], [10.342, 6.359, 25.628], [10.337, 1.11, 25.64], [10.115, 8.426, 18.127], [1.588, 9.123, 23.871], [10.432, 5.291, 21.995], [10.344, 4.326, 18.548], [1.588, 7.651, 25.26], [3.239, 10.433, 22.043], [3.234, 9.267, 20.284], [8.59, 3.878, 23.874], [9.967, 6.336, 16.024], [1.525, 8.194, 20.121], [3.568, 7.672, 21.467], [3.146, 3.999, 20.255], [5.097, 1.152, 23.679], [8.589, 6.406, 23.674], [3.336, 8.799, 25.69], [7.181, 0.522, 18.687], [8.541, 8.563, 20.291], [7.708, 8.752, 16.133], [7.103, 4.063, 20.145], [1.589, 2.404, 25.265], [8.448, 6.904, 21.575], [5.089, 7.652, 25.263], [1.986, 9.995, 16.904], [5.064, 4.84, 20.128], [10.342, 4.99, 24.157], [3.34, 6.357, 25.632], [1.594, 6.4, 23.674], [10.338, 8.8, 25.687], [3.339, 10.237, 24.162], [10.378, 9.299, 20.267], [6.839, 6.36, 25.631], [6.84, 8.801, 25.689], [8.59, 1.158, 23.679], [1.652, 1.283, 21.585], [1.591, 3.871, 23.87], [8.942, 3.172, 20.725], [3.341, 3.551, 25.687], [3.34, 4.989, 24.157], [8.588, 7.656, 25.259], [5.091, 2.406, 25.261], [3.342, 1.109, 25.631], [6.783, 9.482, 20.084], [1.585, 1.151, 23.682], [8.67, 5.614, 20.09], [1.878, 0.312, 19.727], [6.84, 10.244, 24.164], [6.483, 10.291, 16.899], [0.157, 10.466, 21.916], [6.678, 10.371, 21.974], [8.59, 2.405, 25.266], [4.895, 10.389, 20.047], [1.061, 3.016, 20.768], [6.844, 1.111, 25.639], [1.644, 5.41, 20.044], [3.462, 2.424, 21.465], [2.09, 1.395, 17.734], [8.863, 1.538, 18.145], [6.265, 8.705, 18.304], [7.933, 6.675, 17.53], [5.014, 8.697, 16.178], [4.421, 0.677, 17.168], [6.285, 2.51, 20.863], [6.24, 7.124, 16.9], [0.119, 1.883, 17.584], [10.293, 7.769, 21.784], [9.332, 7.83, 16.654], [4.472, 2.863, 14.039], [6.45, 7.655, 21.145], [5.128, 6.172, 17.805], [6.06, 1.1, 15.35], [4.604, 2.11, 15.827], [5.234, 3.431, 16.71], [8.374, 0.865, 16.566], [9.532, 0.537, 19.498], [3.577, 8.362, 18.49], [1.752, 4.772, 16.402], [6.253, 6.341, 15.35], [3.243, 8.708, 16.791], [10.331, 8.854, 15.394], [2.893, 2.953, 18.627], [7.89, 4.163, 15.748], [2.707, 2.152, 15.975], [10.259, 4.318, 20.27]]}, "structure_after_r2SCAN": {"cell_angstrom": [10.5, 10.5, 31.0], "elements": "O O O O O O Si Si O Si Si O Si Si O O O Si O O O O O Si O Si O O O O O O Si O O Si Si Si O Si O O O O Si O O O Si O O Si Si Si O Si O O O Si O Si O O O Si O O O Si O O O Hf O Hf O O Hf O O O O O Hf Hf O O O O O O Hf O Hf O O O O Hf O O O O O O Hf Hf Hf Hf O O Hf O O O Hf Hf O O O Hf O O O Hf Hf Hf O Hf O O O Hf Hf O O Hf O O O O O Hf W O O O O O W O O W O O O O W O O O O Rb O W O O Rb O W", "tags": "010010110101110000001111100001100101110110010101000011100010001111111111211221122212122212112112111122211112121122222122212122222121121112112111111111111111111111111111111", "positions_angstrom": [[6.141, 8.973, 7.605], [10.28, 3.621, 12.266], [9.391, 1.949, 9.365], [10.166, 5.298, 6.559], [0.81, 7.732, 10.221], [6.963, 2.756, 8.717], [8.34, 3.189, 9.456], [0.491, 9.227, 14.036], [1.742, 6.793, 5.787], [4.508, 8.782, 10.75], [8.683, 5.002, 7.165], [8.903, 0.408, 11.41], [8.68, 3.516, 12.436], [3.416, 9.758, 13.245], [5.403, 3.307, 6.76], [3.148, 7.397, 7.964], [1.824, 9.548, 8.288], [3.17, 6.574, 6.559], [3.683, 3.306, 8.737], [4.172, 9.455, 9.354], [5.909, 9.304, 11.376], [8.428, 2.16, 13.319], [9.151, 6.702, 11.44], [3.432, 3.499, 10.333], [4.568, 7.206, 10.487], [0.199, 6.823, 6.309], [8.494, 9.266, 6.881], [4.538, 7.1, 5.831], [6.724, 8.22, 5.31], [3.873, 2.316, 11.364], [2.271, 3.485, 13.082], [7.877, 6.436, 6.944], [0.592, 8.653, 8.875], [1.849, 3.812, 10.555], [10.077, 9.801, 9.358], [9.038, 0.416, 9.823], [0.218, 7.127, 11.619], [6.359, 9.026, 12.926], [7.638, 0.006, 9.119], [7.729, 6.29, 12.114], [4.92, 9.255, 13.735], [3.407, 5.007, 6.811], [8.854, 4.558, 8.738], [1.116, 5.837, 12.083], [5.357, 8.448, 6.248], [8.055, 4.925, 13.022], [4.016, 9.436, 6.59], [3.284, 9.163, 11.748], [8.147, 7.855, 6.099], [7.968, 3.675, 6.48], [6.979, 1.038, 6.772], [7.304, 10.127, 7.593], [3.513, 2.405, 12.963], [5.288, 5.807, 10.216], [7.477, 10.1, 13.402], [4.506, 4.257, 7.726], [0.11, 7.644, 7.711], [5.345, 5.358, 8.64], [7.034, 7.525, 12.932], [3.329, 9.028, 8.038], [9.567, 7.525, 5.331], [6.842, 2.643, 7.108], [7.977, 3.369, 11.001], [10.131, 0.09, 13.691], [3.058, 7.749, 16.178], [8.734, 0.56, 13.006], [4.324, 4.723, 10.908], [2.119, 9.332, 14.105], [6.749, 5.87, 10.887], [1.254, 4.219, 12.016], [0.208, 8.2, 12.817], [3.261, 0.86, 13.342], [10.785, 3.598, 26.021], [5.571, 1.173, 21.942], [8.244, 3.175, 18.71], [10.783, 10.289, 24.496], [5.533, 9.171, 24.209], [7.346, 5.27, 22.322], [2.017, 6.773, 21.901], [5.532, 6.449, 24.009], [5.534, 3.919, 24.199], [7.281, 3.6, 26.019], [3.715, 5.262, 22.396], [9.033, 9.174, 24.203], [5.506, 6.335, 21.925], [7.283, 5.038, 24.49], [10.786, 6.405, 25.961], [10.781, 1.156, 25.973], [10.51, 8.518, 18.368], [2.032, 9.169, 24.204], [10.869, 5.347, 22.317], [10.813, 4.396, 18.881], [2.032, 7.697, 25.593], [3.667, 10.459, 22.359], [3.639, 9.327, 20.57], [9.034, 3.924, 24.207], [10.495, 6.328, 16.49], [1.926, 8.255, 20.45], [4.007, 7.711, 21.721], [3.593, 4.029, 20.605], [5.541, 1.198, 24.012], [9.033, 6.451, 24.007], [3.78, 8.845, 26.023], [7.518, 0.596, 18.958], [8.977, 8.573, 20.593], [8.101, 8.827, 16.432], [7.522, 4.104, 20.507], [2.033, 2.45, 25.598], [8.889, 6.948, 21.906], [5.532, 7.698, 25.596], [2.246, 10.176, 17.143], [5.503, 4.924, 20.428], [10.785, 5.036, 24.49], [3.784, 6.402, 25.965], [2.038, 6.446, 24.007], [10.781, 8.846, 26.02], [3.783, 10.283, 24.495], [10.782, 9.374, 20.612], [7.282, 6.406, 25.964], [7.283, 8.847, 26.022], [9.034, 1.204, 24.012], [2.099, 1.336, 21.924], [2.035, 3.917, 24.203], [9.386, 3.2, 21.024], [3.784, 3.596, 26.02], [3.784, 5.035, 24.49], [9.032, 7.701, 25.592], [5.535, 2.452, 25.594], [3.786, 1.154, 25.964], [7.223, 9.505, 20.362], [2.029, 1.197, 24.015], [9.114, 5.656, 20.42], [2.282, 0.393, 20.038], [7.283, 10.289, 24.497], [6.912, 10.322, 17.132], [0.584, 10.533, 22.241], [7.119, 10.398, 22.282], [9.034, 2.451, 25.598], [5.327, 10.405, 20.363], [1.51, 3.078, 21.133], [7.288, 1.156, 25.972], [2.098, 5.46, 20.38], [3.909, 2.453, 21.79], [2.39, 1.522, 18.044], [9.173, 1.612, 18.477], [6.677, 8.746, 18.596], [8.291, 6.734, 17.748], [5.514, 8.825, 16.403], [4.645, 0.588, 17.26], [6.697, 2.556, 21.212], [6.59, 7.222, 17.083], [0.438, 1.981, 17.962], [10.722, 7.831, 22.129], [9.732, 7.822, 16.951], [4.628, 2.818, 14.085], [6.888, 7.702, 21.472], [5.426, 6.268, 17.928], [6.311, 1.05, 15.532], [4.861, 2.115, 15.865], [5.565, 3.414, 16.717], [8.708, 1.027, 16.849], [9.848, 0.542, 19.793], [3.897, 8.529, 18.705], [2.591, 5.231, 17.102], [6.706, 6.437, 15.539], [3.701, 9.086, 17.038], [10.508, 8.752, 15.483], [3.339, 3.001, 18.96], [8.417, 4.248, 16.004], [3.027, 2.274, 16.274], [10.697, 4.365, 20.598]]}, "run_times": ["melt and quench of 2 cells with the learned potential PET-MAD, 64 runs (171 atoms): 2,789 to 5,677 s each on 4 vCPUs (AMD EPYC, Intel Xeon).", "r²SCAN relaxation, 128 runs (171 atoms): 146 to 1,477 s each on 16 vCPUs (AMD EPYC, Intel Xeon).", "HSE06 single point, 4 runs (171 atoms): 483 to 1,180 s each on 16 vCPUs (AMD EPYC, Intel Xeon)."]}